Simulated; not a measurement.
{"material": "amorphous SiO₂/largely crystalline HfO₂ with an oxide layer of 50% Ba and 50% Th", "family": "dipole layers between amorphous silica and largely crystalline hafnia", "design": {"dopant": "Ba", "codopant": "Th", "share": 50}, "added_cations_1e14_per_cm2": {"Ba": 3.63, "Th": 3.63}, "method": "Learned potentials made this structure. NEP89 quenched the two films, and PET-MAD relaxed them, and then, with every mass set to 25 u, melted the middle of the stack at 5000 K, held it at 3200 K for 4.5 ps, cooled it to 1400 K in 9 ps and then to 100 K, and relaxed it. r²SCAN at 500 eV (PAW, Γ point, dipole correction) then relaxed it for up to 12 steps, towards 0.12 eV/Å. Atoms tagged 0 stayed where the potentials put them, and those tagged 2 moved as one body. The undoped stacks' and crystalline oxides' values were calculated beforehand in the DFT code, with the same PAW files. A threshold shift is the vacuum step of a blank, which is the same stack with a layer of HfO₂, less this stack's.", "check_against_measurements": "This method missed its check: for six elements, differences between mean shifts were 0.32 V off, where 0.25 was allowed and predicting no change gives 0.44. That supports a large change's direction, and not its size. The other quantities are unchecked. No measured shift was compared for Ba. No measured shift was compared for Th.", "limits": "There is no silicon channel, gate metal or fixed charge, and the layer was put at the interface by hand. The potentials have no explicit long-range electrostatics. PET-MAD's energies favour large dipoles more than r²SCAN's do, so it probably exaggerates differences between layers. The slab's free faces can set its gap. The melt's height is fixed by an assumed volume for each oxide, which the added thickness mostly repeats.", "note": "This is one small glass. Its step scatters from glass to glass by 0.6 to 1.2 V, depending on the layer, so only the mean of many is a prediction. A state's shares are as the DFT code divides it among the atoms, and another division would give other shares.", "zero_of_the_shifts": "The blank only adds HfO₂ to HfO₂, which should shift nothing, yet its vacuum step lies 0.26 ± 0.05 V from that of the stack with no layer, for an unknown cause. So the zero of these shifts is unsure by about that much, and those from the blank were mostly more negative than the measured ones.", "threshold_shift_of_all_cells_V": {"mean": -1.018, "standard_error": 0.074, "cells": 128, "mean_from_the_stack_with_no_layer": -0.753}, "r2SCAN": {"vacuum_step_hafnia_less_silica_eV": -0.887, "slab_gap_eV": 4.288, "highest_filled_state_shares": {"O": 0.92, "Si": 0.05, "Hf": 0.0, "Ba": 0.02, "Th": 0.01}, "lowest_empty_state_shares": {"O": 0.46, "Si": 0.01, "Hf": 0.36, "Ba": 0.14, "Th": 0.03}, "threshold_shift_V": -1.116, "largest_force_left_eV_per_angstrom": 0.102, "dopants": {"Ba": {"effective_coordination_number": 6.18, "oxygen_bond_angstrom": 2.758, "share_of_its_oxygens_on_Si": 0.59, "share_of_its_oxygens_on_Hf": 0.36}, "Th": {"effective_coordination_number": 5.46, "oxygen_bond_angstrom": 2.318, "share_of_its_oxygens_on_Si": 0.58, "share_of_its_oxygens_on_Hf": 0.37}}, "Si_O_Si_bridges": 41, "oxygens_on_one_Si": 14, "O_O_bonds": 0}, "structure_from_the_learned_potentials": {"cell_angstrom": [10.5, 10.5, 31.0], "elements": "O O Si O Si Si Si O O O O Si O O O O O O O Si O Si O Si O Si Si O O Si O Si O O O O O Si O O Si O Si Si O O Si O O O O Si Si O O O Si O Si O O O O O O O O Si O Si Si O Hf O O Hf O Hf O O Hf O Hf O O O O O Hf Hf O O Hf O O O O Hf O O Hf O O O O O O O Hf Hf O O O O Hf O Hf O Hf Hf O O Hf Hf Hf O O Hf O O Hf O Hf O O O O Hf O Hf O O O O Ba O O O Ba Ba O O Th Th Th Th O O Ba O O O O O", "tags": "01110001101101101001010101101101101111000100010111111011000110001001110122111111122221211221121121211211112212212122222112221121222221112211212111111111111111111111", "positions_angstrom": [[1.367, 3.552, 9.496], [1.535, 4.946, 11.71], [6.926, 4.778, 10.004], [7.231, 5.582, 13.9], [2.68, 0.043, 7.7], [1.785, 3.06, 7.999], [7.221, 2.867, 6.384], [2.436, 0.722, 13.841], [9.03, 9.056, 11.491], [1.906, 1.447, 7.932], [6.722, 10.076, 12.024], [3.905, 7.937, 12.746], [5.672, 4.278, 9.087], [6.798, 7.708, 16.419], [5.228, 4.072, 13.131], [3.459, 10.0, 9.046], [4.196, 9.252, 13.691], [0.466, 3.497, 7.074], [2.461, 7.602, 9.026], [1.255, 0.902, 12.757], [6.526, 1.433, 5.983], [1.226, 6.368, 12.5], [8.234, 2.994, 7.736], [7.838, 10.121, 10.941], [9.153, 5.465, 7.006], [5.971, 5.494, 12.863], [1.908, 3.811, 15.133], [6.089, 9.77, 7.217], [8.71, 1.032, 10.791], [3.908, 0.243, 14.415], [8.081, 5.749, 9.325], [0.13, 8.906, 11.286], [9.926, 3.431, 11.407], [5.876, 3.805, 6.597], [10.178, 4.093, 19.991], [0.572, 7.368, 11.413], [6.39, 5.613, 11.296], [1.048, 3.51, 11.089], [10.291, 7.312, 8.32], [7.688, 7.738, 7.795], [4.943, 3.433, 7.908], [1.413, 2.784, 16.308], [8.811, 6.591, 8.127], [9.366, 3.856, 6.854], [3.839, 0.305, 6.553], [3.846, 8.361, 11.189], [5.399, 0.698, 6.949], [1.601, 2.076, 11.68], [0.082, 6.289, 13.641], [5.115, 6.885, 13.113], [2.559, 7.096, 13.087], [8.914, 1.419, 14.258], [8.569, 2.495, 11.399], [5.242, 8.067, 9.007], [7.504, 3.407, 10.65], [8.31, 0.093, 14.785], [3.756, 8.474, 9.578], [8.5, 3.417, 5.465], [6.584, 8.789, 8.384], [4.968, 1.448, 14.015], [8.134, 9.594, 18.007], [1.533, 9.385, 7.404], [3.312, 3.668, 7.697], [7.314, 9.8, 9.433], [3.426, 3.312, 14.857], [0.505, 9.265, 9.797], [5.182, 1.82, 8.14], [8.164, 8.188, 17.206], [3.782, 0.063, 15.996], [4.95, 3.055, 14.387], [1.046, 8.33, 8.583], [1.046, 9.894, 12.182], [8.354, 9.588, 24.001], [4.856, 0.524, 25.528], [8.158, 4.169, 18.343], [1.504, 0.099, 19.973], [10.264, 9.423, 19.869], [4.783, 5.302, 19.985], [4.777, 9.284, 21.963], [4.815, 6.794, 21.54], [10.112, 2.757, 21.447], [10.102, 5.456, 23.72], [1.35, 4.337, 24.005], [3.104, 0.2, 23.716], [3.102, 5.448, 23.71], [3.384, 1.266, 19.806], [10.104, 0.205, 23.708], [5.06, 5.591, 17.918], [1.462, 5.319, 20.156], [6.604, 6.924, 25.101], [1.352, 0.522, 25.529], [10.421, 6.68, 19.663], [4.926, 0.049, 20.482], [1.35, 2.964, 25.479], [0.878, 1.124, 18.367], [3.059, 3.983, 19.873], [4.849, 2.966, 25.483], [8.648, 5.582, 19.812], [3.102, 2.922, 23.523], [1.859, 8.244, 16.9], [6.42, 2.819, 21.293], [8.351, 5.776, 25.535], [9.278, 1.494, 20.181], [1.388, 4.044, 21.869], [1.441, 9.345, 21.826], [1.334, 1.555, 21.357], [10.103, 8.179, 23.522], [6.603, 8.177, 23.518], [6.653, 7.701, 21.434], [10.104, 6.926, 25.107], [4.853, 5.774, 25.524], [3.214, 9.301, 19.818], [10.104, 2.929, 23.521], [5.716, 3.498, 19.594], [3.104, 6.921, 25.098], [3.103, 8.174, 23.514], [10.105, 1.672, 25.103], [6.605, 0.205, 23.711], [6.604, 1.67, 25.106], [3.131, 2.672, 21.408], [9.144, 2.515, 15.446], [8.354, 0.523, 25.529], [1.353, 9.588, 24.0], [3.104, 1.671, 25.107], [10.27, 8.01, 21.357], [4.817, 4.111, 21.871], [8.353, 8.218, 25.475], [3.105, 7.909, 21.378], [4.852, 8.216, 25.472], [8.355, 2.964, 25.477], [4.853, 4.333, 24.004], [6.604, 5.452, 23.713], [8.354, 4.34, 24.006], [6.357, 9.012, 19.931], [9.436, 8.197, 16.193], [8.576, 6.82, 21.5], [1.356, 8.216, 25.473], [4.855, 9.587, 24.0], [6.698, 1.058, 20.206], [8.277, 10.242, 19.905], [1.355, 5.775, 25.53], [1.964, 5.346, 15.592], [6.598, 2.926, 23.526], [9.347, 5.044, 16.129], [7.422, 8.531, 13.839], [4.832, 1.542, 21.854], [0.885, 3.624, 13.915], [1.074, 4.784, 18.137], [4.27, 8.252, 17.431], [3.792, 2.662, 17.604], [3.068, 6.564, 19.71], [1.41, 6.778, 21.68], [9.355, 4.478, 14.013], [10.153, 3.062, 17.722], [0.559, 6.604, 16.826], [6.892, 5.24, 16.805], [8.248, 3.802, 21.725], [8.228, 2.39, 13.032], [0.752, 10.334, 16.07], [8.35, 9.343, 21.76], [10.393, 1.12, 13.592], [5.872, 3.471, 15.658], [8.348, 6.827, 18.158], [6.692, 6.036, 20.146]]}, "structure_after_r2SCAN": {"cell_angstrom": [10.5, 10.5, 31.0], "elements": "O O Si O Si Si Si O O O O Si O O O O O O O Si O Si O Si O Si Si O O Si O Si O O O O O Si O O Si O Si Si O O Si O O O O Si Si O O O Si O Si O O O O O O O O Si O Si Si O Hf O O Hf O Hf O O Hf O Hf O O O O O Hf Hf O O Hf O O O O Hf O O Hf O O O O O O O Hf Hf O O O O Hf O Hf O Hf Hf O O Hf Hf Hf O O Hf O O Hf O Hf O O O O Hf O Hf O O O O Ba O O O Ba Ba O O Th Th Th Th O O Ba O O O O O", "tags": "01110001101101101001010101101101101111000100010111111011000110001001110122111111122221211221121121211211112212212122222112221121222221112211212111111111111111111111", "positions_angstrom": [[1.367, 3.552, 9.496], [1.482, 4.95, 11.722], [6.915, 4.79, 10.006], [7.133, 5.552, 13.876], [2.68, 0.043, 7.7], [1.785, 3.06, 7.999], [7.221, 2.867, 6.384], [2.327, 0.702, 13.9], [9.004, 9.052, 11.48], [1.906, 1.447, 7.932], [6.688, 10.055, 12.03], [3.84, 7.935, 12.743], [5.672, 4.278, 9.087], [6.54, 7.592, 16.364], [5.077, 4.085, 13.105], [3.459, 10.0, 9.046], [4.106, 9.251, 13.68], [0.466, 3.497, 7.074], [2.461, 7.602, 9.026], [1.213, 0.923, 12.759], [6.526, 1.433, 5.983], [1.16, 6.374, 12.506], [8.234, 2.994, 7.736], [7.807, 10.115, 10.951], [9.153, 5.465, 7.006], [5.881, 5.478, 12.841], [1.798, 3.845, 15.282], [6.089, 9.77, 7.217], [8.672, 1.027, 10.779], [3.811, 0.222, 14.431], [8.081, 5.749, 9.325], [0.104, 8.916, 11.281], [9.914, 3.395, 11.379], [5.876, 3.805, 6.597], [9.817, 3.862, 20.031], [0.545, 7.378, 11.4], [6.337, 5.613, 11.283], [1.035, 3.51, 11.092], [10.291, 7.312, 8.32], [7.688, 7.738, 7.795], [4.943, 3.433, 7.908], [1.318, 2.732, 16.392], [8.811, 6.591, 8.127], [9.366, 3.856, 6.854], [3.839, 0.305, 6.553], [3.812, 8.357, 11.185], [5.399, 0.698, 6.949], [1.621, 2.103, 11.706], [-0.01, 6.321, 13.612], [5.047, 6.879, 13.096], [2.499, 7.093, 13.096], [8.85, 1.416, 14.206], [8.542, 2.487, 11.387], [5.242, 8.067, 9.007], [7.494, 3.428, 10.652], [8.341, 0.043, 14.728], [3.756, 8.474, 9.578], [8.5, 3.417, 5.465], [6.584, 8.789, 8.384], [4.806, 1.462, 13.978], [7.732, 9.487, 18.004], [1.533, 9.385, 7.404], [3.312, 3.668, 7.697], [7.314, 9.8, 9.433], [3.334, 3.397, 14.95], [0.505, 9.265, 9.797], [5.182, 1.82, 8.14], [7.857, 8.087, 17.221], [3.733, 0.018, 16.01], [4.806, 3.058, 14.366], [1.046, 8.33, 8.583], [1.002, 9.917, 12.178], [7.984, 9.284, 24.024], [4.486, 0.22, 25.551], [7.883, 4.032, 18.272], [1.134, -0.147, 19.955], [9.877, 9.189, 19.889], [4.448, 5.072, 19.95], [4.425, 8.993, 21.983], [4.454, 6.518, 21.523], [9.742, 2.512, 21.474], [9.732, 5.152, 23.743], [0.98, 4.033, 24.028], [2.734, -0.104, 23.74], [2.733, 5.144, 23.733], [3.031, 1.024, 19.794], [9.734, -0.098, 23.732], [4.803, 5.392, 17.906], [1.123, 5.065, 20.213], [6.234, 6.62, 25.125], [0.982, 0.218, 25.553], [10.098, 6.471, 19.686], [4.548, -0.212, 20.514], [0.98, 2.661, 25.502], [0.476, 0.904, 18.36], [2.718, 3.742, 19.872], [4.479, 2.662, 25.506], [8.313, 5.37, 19.809], [2.732, 2.618, 23.546], [1.57, 8.247, 17.04], [6.06, 2.554, 21.321], [7.981, 5.472, 25.559], [8.862, 1.231, 20.304], [1.048, 3.771, 21.896], [1.077, 9.084, 21.835], [0.965, 1.305, 21.324], [9.733, 7.875, 23.546], [6.233, 7.873, 23.542], [6.29, 7.443, 21.445], [9.734, 6.622, 25.13], [4.484, 5.471, 25.548], [2.85, 9.056, 19.853], [9.734, 2.626, 23.545], [5.404, 3.263, 19.616], [2.734, 6.617, 25.121], [2.734, 7.87, 23.537], [9.735, 1.369, 25.126], [6.235, -0.099, 23.734], [6.234, 1.367, 25.13], [2.775, 2.417, 21.405], [9.044, 2.488, 15.416], [7.985, 0.219, 25.552], [0.983, 9.284, 24.024], [2.734, 1.367, 25.13], [9.911, 7.767, 21.378], [4.458, 3.831, 21.881], [7.983, 7.914, 25.498], [2.748, 7.647, 21.392], [4.483, 7.912, 25.495], [7.986, 2.66, 25.5], [4.483, 4.029, 24.027], [6.234, 5.148, 23.736], [7.984, 4.036, 24.03], [5.991, 8.752, 19.94], [9.171, 8.12, 16.258], [8.232, 6.568, 21.508], [0.986, 7.912, 25.496], [4.485, 9.283, 24.024], [6.304, 0.806, 20.212], [7.892, 10.006, 19.94], [0.986, 5.471, 25.554], [1.767, 5.366, 15.81], [6.228, 2.622, 23.549], [9.141, 5.046, 16.112], [7.379, 8.472, 13.849], [4.456, 1.27, 21.873], [0.83, 3.685, 14.009], [0.695, 4.624, 18.19], [4.0, 8.065, 17.47], [3.744, 2.386, 17.62], [2.699, 6.325, 19.71], [1.052, 6.514, 21.717], [9.291, 4.492, 14.018], [9.919, 2.894, 17.698], [0.27, 6.561, 17.054], [6.679, 5.17, 16.753], [7.879, 3.541, 21.78], [8.147, 2.389, 13.001], [0.55, 10.234, 16.001], [7.964, 9.07, 21.786], [10.326, 1.196, 13.516], [5.812, 3.39, 15.587], [8.043, 6.736, 18.189], [6.358, 5.807, 20.144]]}, "run_times": ["melt and quench of 2 cells with the learned potential PET-MAD, 64 runs (164 atoms): 2,105 to 6,146 s each on 4 vCPUs (AMD EPYC, Intel Xeon).", "r²SCAN relaxation, 128 runs (164 atoms): 163 to 2,644 s each on 16 vCPUs (AMD EPYC, Intel Xeon).", "HSE06 single point, 4 runs (164 atoms): 470 to 730 s each on 16 vCPUs (AMD EPYC, Intel Xeon)."]}